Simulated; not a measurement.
{"reaction": "[Pt(H₂O)₄]²⁺ + C₂H₃O₂⁻ ⇌ [Pt(C₂H₃O₂)(H₂O)₃]⁺ + H₂O", "what": "Binding of C₂H₃O₂⁻, to give Pt(II) with 1 × acetate, at a net charge of +1", "ligand": {"name": "acetate", "as_a_neutral_molecule": "C₂H₄O₂", "SMILES_without_its_movable_protons,_and_with_its_donors_numbered": "[O-:1]C(C)=[O:2]"}, "about": "An equilibrium in water at 25 °C and infinite dilution, of the sort that decides what wet etches, cleans and polishes dissolve and keep in solution. A complex here has one central atom, and is given in its lowest form found, with whatever number of bound waters that has. Ions and ligands are crossed to fill series, so many of these species would really precipitate, polymerise or react further, or form too slowly to be seen, and none of that is considered.", "series": ["Binding of C₂H₃O₂⁻, to give M(II) with 1 × acetate, at a net charge of +1", "Binding of L, with a charge of −1, to give Pt(II) with 1 × L, at a net charge of +1", "Binding of C₂H₃O₂⁻, to give Pt(II) with n × acetate, at a net charge of +2 − n"], "method": {"solvent": "There are two models of the water, both inside a continuum. The fuller one gives each solute 12 explicit outer waters, beyond any that are bound to its centre. The other has no outer waters. The continuum has no hydrogen bonds, and hydrates small or highly charged ions too weakly, so without outer waters a reaction that neutralises charge is often too favourable by many powers of ten.", "structures": "The learned potential OrbMol-v2, with a cheap continuum and corrections from DFT, searched the number of bound waters, the donors, the protons' places, the shape and the conformation. The lowest forms were then relaxed in B3LYP-D4 by PySCF, in C-PCM water with SMD's radii, with def2-SVP on H to F, def2-TZVP on heavier atoms (less the main groups' f functions), and diffuse functions on N, chalcogens and halogens. They were ranked by their free energy in ωB97M-V, the main method, less 8 kJ/mol for each bound water, which is our estimate of its gain from outer waters. The lowest was given outer waters, as were any close second and any likely form with one or two more bound waters, which may last only among outer ones. The lowest of those was then taken, by that method and the potential's vibrations, or by DFT's own where those were in doubt. It's used in every method. The model with no outer waters uses the form from which that cluster was begun, which needn't be its own lowest. Except under its clusters, a species is described below as it is with no outer waters.", "outer_waters": "The learned potential searched about 250 arrangements of the outer waters on that form, and B3LYP-D4 relaxed the whole of the likeliest cluster in which the solute keeps its protons and ligands. Its vibrations are from one-sided differences of DFT's forces, less the potential's estimate of their anharmonic error. A solute X has the chemical potential of X(H₂O)₁₂, less that of (H₂O)₁₂ at a twelfth of the liquid's concentration. One minimum so stands for the liquid's many arrangements. Bound waters may come off as it relaxes, which leaves more than 12 outer ones, and those further ones are subtracted at water's own chemical potential. The solute's conformation isn't searched again among the waters, so it may keep an inner hydrogen bond that they would really open. A free ligand, or an ion with only water's ligands, usually has the mean of two or three independent searches. Any CCSD(T) value with outer waters is ωB97M-V's, plus what CCSD(T) changes in the reaction without them, in which each proton is for this counted as H₃O⁺ less H₂O. There is none if a species has another form among the waters.", "free_energies": "All methods share the terms for nuclear motion: a rigid rotor with B3LYP-D4's unscaled harmonic vibrations, from differences of its forces, with Grimme's free-rotor entropy for modes under about 100 cm⁻¹. Small imaginary wavenumbers, which waters' nearly free turns often give, count as real. The terms include the spin's multiplicity and the symmetry number, which for a complex and its clusters is that of its donors on the nearest ideal polyhedron, halved if it's chiral and its ligand isn't. A linear complex has the whole molecule's, if that is larger. Other forms, conformers and orbital degeneracy aren't counted. Solutes are at 1 mol/L, and water is the pure liquid.", "energies": "Final energies are single points by PySCF, in the def2-TZVPD basis with density fitting, in SMD's continuum of water at 25 °C, with SMD18's radii for Br and I and at least 2 Å for each metal. Elements past Kr have def2's scalar-relativistic core potentials, and there is no other relativity, no spin–orbit coupling and no counterpoise correction. The second continuum is C-PCM, with 1.2 times the van der Waals radii (1.32 Å for H, and at least 2.4 Å for metals) and no surface tensions. The values in a vacuum are on the same structures. There most ions with two or more negative charges don't bind their last electrons, which only the basis holds in. CCSD(T) is a composite estimate of its basis limit in a vacuum, with ωB97M-V's solvation energy added: Hartree–Fock in quadruple zeta, MP2's correlation extrapolated from triple and quadruple zeta (both by PySCF), and Psi4's DLPNO-CCSD(T) less its local MP2 in triple zeta, with its normal cut-offs, but for a tight one on pairs and looser ones on triples. The bases are jun-cc-pV(n+d)Z for H, B to F and Al to Cl, cc-pwCVnZ for the d block, and aug-cc-pwCVnZ less its highest diffuse shell for the heavier p block, with core potentials from Cu on. The d block's outer cores and the heavier p block's d shells are correlated, and other cores are frozen. On 14 small reactions of ours, the local approximation was 0.014 eV (0.6% of their mean size) from canonical CCSD(T) on average, and at most 0.04 eV (3%), and bound every complex a little too weakly.", "water": "With outer waters, a water molecule's chemical potential is the step from (H₂O)₁₂ to (H₂O)₁₃, by the means of about 16 searches of each. Without them, it's that of one molecule in the continuum, at 55.34 mol/L.", "properties": "Charges, spins and Wiberg's bond orders are of ωB97M-V's orbitals in SMD, in intrinsic atomic orbitals that are built on the free atoms' Hartree–Fock orbitals. The frontier levels are that calculation's too, where the lowest empty one is often a diffuse state, and the dipole is about the centre of mass.", "tests": "Of 464 species that were searched again with twice the starts, 13 came out over 14 kJ/mol lower with outer waters, which is 2.5 powers of ten in a constant, and 13 as much higher. The largest fall was 25 kJ/mol. Of 925 searches of outer waters on ions that had several, 1 ended over 25 kJ/mol above their middle one, or the lower of two. Such a stray is left out, but wouldn't be noticed in a complex with a ligand, which nearly always has only one. In 189 reactions with no outer waters, ωB97M-V/def2-QZVPPD was 2.9 kJ/mol from the main method on average (4.2% of their free energies' mean size). In 189 reactions with no outer waters, ωB97M-V by Psi4 was 0.9 kJ/mol from the main method on average (1.3% of their free energies' mean size).", "runs": "The runs below include those on rival forms, whose warnings needn't apply to the forms that are used."}, "results": [{"model": "with 12 outer waters", "equation": "[Pt(H₂O)₄]²⁺ + C₂H₃O₂⁻ ⇌ [Pt(C₂H₃O₂)(H₂O)₃]⁺ + H₂O", "known_error": "Against 553 binding constants that were measured, or follow from measured constants, ωB97M-V's values with 12 outer waters were 2.5 powers of ten off on average (50% of their mean size), with a mean error of +1.8. The other methods' average misses were: PBE0-D3(BJ) 3.3, r²SCAN-D4 2.9, CCSD(T) 2.5 (on 131). Between like-charged cases that differ only in the ion or the ligand, the 2741 changes were off by 67% of their measured mean size, and 92% of the 1754 of a power of ten or more had the right sign. Within one oxidation state, the 2708 changes were off by 67% of their measured mean size, and 92% of the 1736 of a power of ten or more had the right sign. The check of ωB97M-V, whose marks were 2 powers of ten, 50% and 85%, was missed. For the 270 with a ligand that we class, like this one, as binding by one donor, the mean error was +0.3, with a standard deviation of 1.9. For the 137 with this case's charges, the mean error was +1.3, with a standard deviation of 2.0. For the 17 with this ligand, the mean error was +0.6, with a standard deviation of 1.3. Too few have this ion to give an error for those.", "scatter": "Independent searches of one solute's outer waters scatter by about 6 kJ/mol, which here is a standard deviation of about 1.3 in the value.", "log₁₀ K of binding": {"ωB97M-V": 4.2, "PBE0-D3(BJ)": 5.5, "r²SCAN-D4": 5.2, "CCSD(T)": 5.3}, "agreement": "The 4 methods agree in sign, and span 1.3, or 31% of ωB97M-V's value. They share the structures and the model of the water, whose errors aren't in that spread."}, {"model": "with no outer waters", "equation": "[Pt(H₂O)₄]²⁺ + C₂H₃O₂⁻ ⇌ [Pt(C₂H₃O₂)(H₂O)₃]⁺ + H₂O", "known_error": "Against 553 binding constants that were measured, or follow from measured constants, ωB97M-V's values with no outer waters were 9.3 powers of ten off on average (185% of their mean size), with a mean error of +9.3. The other methods' average misses were: PBE0-D3(BJ) 10.0, r²SCAN-D4 10.1, LC-ωPBE-D3(BJ) 10.4, CCSD(T) 9.1 (on 188). Between like-charged cases that differ only in the ion or the ligand, the 2741 changes were off by 121% of their measured mean size, and 93% of the 1754 of a power of ten or more had the right sign. Within one oxidation state, the 2708 changes were off by 120% of their measured mean size, and 93% of the 1736 of a power of ten or more had the right sign. The check of ωB97M-V, whose marks were 2 powers of ten, 50% and 85%, was missed. For the 270 with a ligand that we class, like this one, as binding by one donor, the mean error was +6.9, with a standard deviation of 5.1. For the 137 with this case's charges, the mean error was +7.7, with a standard deviation of 4.2. For the 17 with this ligand, the mean error was +5.8, with a standard deviation of 2.4. Too few have this ion to give an error for those.", "log₁₀ K of binding": {"ωB97M-V": 15.4, "PBE0-D3(BJ)": 16.8, "r²SCAN-D4": 18.0, "LC-ωPBE-D3(BJ)": 15.5, "CCSD(T)": 16.5}, "agreement": "The 5 methods agree in sign, and span 2.6, or 17% of ωB97M-V's value. They share the structures and the model of the water, whose errors aren't in that spread.", "in_another_continuum": {"ωB97M-V in C-PCM": 24.3}}], "free_energy's_parts_kJ_per_mol": {"ωB97M-V energy in a vacuum": -1048.3, "ωB97M-V SMD solvation": 947.7, "B3LYP-D4 nuclear motion, with spin and symmetry": 12.8, "total with no outer waters": -87.8, "ωB97M-V change to the model with outer waters": 63.8, "total with 12 outer waters": -24.0}, "species": [{"species": "[Pt(H₂O)₄]²⁺", "spin": "singlet", "spins_tried": ["singlet"], "coordination_number": 4, "shape": "square planar", "bonds_to_the_centre": [{"donor": "H₂O", "B3LYP-D4_lengths_Å": [2.039, 2.04, 2.04, 2.041], "ωB97M-V_bond_orders": [0.38, 0.38, 0.38, 0.38]}], "ωB97M-V_charges_e": {"Pt": 0.98, "H₂O, on average": 0.25}, "most_positive_proton": {"on": "O", "ωB97M-V_charge_e": 0.46, "B3LYP-D4_bond_length_Å": 0.976}, "ωB97M-V_levels_eV": {"highest filled": -10.311, "lowest empty": 0.051}, "ωB97M-V_dipole_D": 0.65, "ωB97M-V_SMD_solvation_energy_kJ_per_mol": -997.2, "CCSD_T1_diagnostic": 0.0139, "B3LYP-D4_zero_point_energy_kJ_per_mol": 272.6, "B3LYP-D4_symmetric_stretch_of_the_bonds_to_the_centre_cm⁻¹": 499, "symmetry_number": 8, "searched": {"relaxations by the learned potential": 264, "constitutions ranked by DFT": 3, "forms that DFT began to relax": 5}, "its_clusters_with_outer_waters": [{"hydrogen_bonds_given_to_the_outer_waters": 8, "hydrogen_bonds_taken_from_them": 1, "ωB97M-V_charge_on_them_e": 0.76, "B3LYP-D4_bonds_to_the_centre_Å": {"H₂O": [2.037, 2.038, 2.044, 2.045]}, "ωB97M-V_chemical_potential_less_that_with_no_outer_waters_kJ_per_mol": -75.3}, {"hydrogen_bonds_given_to_the_outer_waters": 8, "hydrogen_bonds_taken_from_them": 2, "ωB97M-V_charge_on_them_e": 0.74, "B3LYP-D4_bonds_to_the_centre_Å": {"H₂O": [2.038, 2.041, 2.043, 2.046]}, "ωB97M-V_chemical_potential_less_that_with_no_outer_waters_kJ_per_mol": -69.6}, {"hydrogen_bonds_given_to_the_outer_waters": 8, "hydrogen_bonds_taken_from_them": 2, "ωB97M-V_charge_on_them_e": 0.74, "B3LYP-D4_bonds_to_the_centre_Å": {"H₂O": [2.037, 2.042, 2.043, 2.05]}, "ωB97M-V_chemical_potential_less_that_with_no_outer_waters_kJ_per_mol": -62.2}]}, {"species": "C₂H₃O₂⁻", "spin": "singlet", "ωB97M-V_most_negative_donor's_charge_e": -0.8, "ωB97M-V_levels_eV": {"highest filled": -9.431, "lowest empty": 1.207}, "ωB97M-V_dipole_D": 5.56, "ωB97M-V_SMD_solvation_energy_kJ_per_mol": -301.2, "CCSD_T1_diagnostic": 0.0168, "B3LYP-D4_zero_point_energy_kJ_per_mol": 126.5, "symmetry_number": 1, "searched": {"relaxations by the learned potential": 132, "constitutions ranked by DFT": 1, "forms that DFT began to relax": 1}, "its_clusters_with_outer_waters": [{"hydrogen_bonds_given_to_the_outer_waters": 0, "hydrogen_bonds_taken_from_them": 5, "ωB97M-V_charge_on_them_e": -0.38, "ωB97M-V_chemical_potential_less_that_with_no_outer_waters_kJ_per_mol": -10.3}, {"hydrogen_bonds_given_to_the_outer_waters": 0, "hydrogen_bonds_taken_from_them": 6, "ωB97M-V_charge_on_them_e": -0.39, "ωB97M-V_chemical_potential_less_that_with_no_outer_waters_kJ_per_mol": -15.6}, {"hydrogen_bonds_given_to_the_outer_waters": 0, "hydrogen_bonds_taken_from_them": 5, "ωB97M-V_charge_on_them_e": -0.39, "ωB97M-V_chemical_potential_less_that_with_no_outer_waters_kJ_per_mol": -14.6}]}, {"species": "[Pt(C₂H₃O₂)(H₂O)₃]⁺", "spin": "singlet", "spins_tried": ["singlet"], "coordination_number": 4, "shape": "square planar", "opposite_each_other": ["H₂O and H₂O", "H₂O and carboxyl O of C₂H₃O₂"], "bonds_to_the_centre": [{"donor": "carboxyl O of C₂H₃O₂", "B3LYP-D4_lengths_Å": [2.003], "ωB97M-V_bond_orders": [0.46]}, {"donor": "H₂O", "B3LYP-D4_lengths_Å": [2.032, 2.058, 2.07], "ωB97M-V_bond_orders": [0.41, 0.35, 0.32]}], "ωB97M-V_charges_e": {"Pt": 0.93, "C₂H₃O₂": -0.52, "H₂O, on average": 0.2}, "most_positive_proton": {"on": "O", "ωB97M-V_charge_e": 0.456, "B3LYP-D4_bond_length_Å": 0.975}, "ωB97M-V_levels_eV": {"highest filled": -9.941, "lowest empty": 0.452}, "ωB97M-V_dipole_D": 10.15, "ωB97M-V_SMD_solvation_energy_kJ_per_mol": -319.8, "CCSD_T1_diagnostic": 0.0163, "B3LYP-D4_zero_point_energy_kJ_per_mol": 335.8, "symmetry_number": 2, "searched": {"relaxations by the learned potential": 352, "constitutions ranked by DFT": 17, "forms that DFT began to relax": 6}, "B3LYP-D4_harmonic_wavenumbers_cm⁻¹": "63i 36i 31 58 87 152 173 177 217 226 286 332 450 464 474 507 575 614 643 654 717 801 805 855 957 1027 1042 1156 1345 1380 1414 1440 1536 1587 1593 1619 2646 3047 3134 3174 3690 3698 3734 3756 3765", "B3LYP-D4_atoms_Å": "Pt 0.000 0.000 0.000; O 1.132 0.020 1.653; C 0.716 -0.175 2.864; C 1.768 -0.027 3.930; O -0.467 -0.438 3.164; H 2.772 -0.220 3.532; H 1.732 1.012 4.297; H 1.547 -0.695 4.773; O 1.710 0.458 -1.048; O -1.093 0.001 -1.758; O -1.705 -0.513 0.981; H 2.518 0.148 -0.597; H 1.820 1.421 -1.154; H -1.302 0.905 -2.058; H -0.618 -0.421 -2.498; H -2.388 0.174 0.879; H -1.392 -0.502 1.961", "its_clusters_with_outer_waters": [{"hydrogen_bonds_given_to_the_outer_waters": 5, "hydrogen_bonds_taken_from_them": 3, "ωB97M-V_charge_on_them_e": 0.42, "B3LYP-D4_bonds_to_the_centre_Å": {"carboxyl O of C₂H₃O₂": [2.029], "H₂O": [2.034, 2.047, 2.051]}, "ωB97M-V_chemical_potential_less_that_with_no_outer_waters_kJ_per_mol": -27.7}], "the_first_cluster's_B3LYP-D4_atoms_Å": "Pt 0.000 0.000 0.000; O 0.920 0.222 1.795; C 0.447 -0.084 2.964; C 1.386 0.199 4.108; O -0.679 -0.583 3.153; H 2.264 -0.461 4.020; H 1.747 1.237 4.050; H 0.890 0.023 5.070; O 1.642 0.877 -0.860; O -0.877 -0.186 -1.841; O -1.624 -0.932 0.794; H 2.391 1.033 -0.195; H 1.452 1.736 -1.354; H -1.091 0.737 -2.207; H -0.293 -0.664 -2.515; H -2.479 -0.438 0.576; H -1.461 -0.864 1.786; O 1.145 2.944 -2.375; H 1.639 3.772 -2.272; H 1.414 2.551 -3.251; O -3.338 2.829 -0.810; H -3.542 1.938 -0.429; H -2.958 3.336 -0.077; O 0.566 -1.511 -3.567; H 1.504 -1.371 -3.293; H 0.489 -1.090 -4.438; O 1.651 1.613 -4.659; H 2.028 0.770 -4.361; H 0.722 1.395 -4.920; O -3.508 -1.143 -2.261; H -3.804 -0.728 -3.085; H -2.560 -0.902 -2.182; O -1.483 2.197 -2.678; H -0.650 2.686 -2.498; H -2.155 2.503 -2.014; O -3.823 0.275 0.050; H -4.624 0.088 0.600; H -3.926 -0.227 -0.795; O 3.010 -0.912 -2.464; H 2.548 -0.202 -1.960; H 3.611 -0.448 -3.068; O -5.985 -0.172 1.672; H -6.841 -0.041 1.235; H -6.020 -1.082 2.007; O 3.496 0.935 0.962; H 3.931 0.094 0.675; H 2.803 0.657 1.592; O -1.017 1.221 -5.234; H -1.352 1.549 -4.370; H -1.291 0.292 -5.272; O 4.466 -1.422 -0.091; H 5.418 -1.473 -0.267; H 4.044 -1.348 -0.977"}], "run_times": ["a search by a learned potential (OrbMol-v2, with a cheap continuum), with single points by B3LYP-D4 in C-PCM water in PySCF, 3 runs (3 to 13 atoms): 18 to 68 s each on 8 vCPUs (AMD EPYC, Intel Xeon).", "relaxation of the likeliest forms by B3LYP-D4 in C-PCM water, in PySCF, 3 runs (3 to 13 atoms): 17 to 214 s each on 4 vCPUs (AMD EPYC).", "a search by a learned potential (OrbMol-v2, with a cheap continuum), with single points and forces by B3LYP-D4 in C-PCM water in PySCF, 3 runs (13 to 20 atoms): 95 to 291 s each on 8 vCPUs (AMD EPYC).", "vibrations by B3LYP-D4 in C-PCM water, in PySCF, 4 runs (3 to 13 atoms): 5 to 333 s each on 4 vCPUs (AMD EPYC, Intel Xeon).", "def2-TZVPD single points in PySCF, in four functionals in SMD water, and in ωB97M-V also in C-PCM and a vacuum, 9 runs (3 to 17 atoms): 11 to 511 s each on 4 vCPUs (AMD EPYC, Intel Xeon).", "relaxation of the likeliest forms by B3LYP-D4 in C-PCM water, in PySCF, 2 runs (13 to 17 atoms): 69 to 488 s each on 8 vCPUs (AMD EPYC, Intel Xeon).", "a search of outer waters by a learned potential (OrbMol-v2, with a cheap continuum), 7 runs (43 to 53 atoms): 425 to 858 s each on 32 vCPUs (AMD EPYC, Intel Xeon).", "relaxation with outer waters by B3LYP-D4 in C-PCM water, in PySCF, 7 runs (43 to 53 atoms): 378 to 1,220 s each on 16 vCPUs (AMD EPYC, Intel Xeon).", "vibrations with outer waters by B3LYP-D4 in C-PCM water, in PySCF, 11 runs (43 to 53 atoms): 1,061 to 2,398 s each on 32 vCPUs (AMD EPYC, Intel Xeon).", "def2-TZVPD single points in PySCF, in three functionals in SMD water, 4 runs (49 to 53 atoms): 696 to 1,030 s each on 16 vCPUs (AMD EPYC, Intel Xeon).", "def2-TZVPD single points in PySCF, in three functionals in SMD water, 3 runs (43 atoms): 897 to 1,159 s each on 8 vCPUs (AMD EPYC).", "vibrations by B3LYP-D4 in C-PCM water, in PySCF (17 atoms): 182 s on 16 vCPUs (AMD EPYC)."]}